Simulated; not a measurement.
{"formula": "MnIrO4", "space_group": "P2_1/c", "property": "altermagnetism and spin splitting", "method": {"name": "r²SCAN+U (U = 1.7 eV on Mn)", "program": "The DFT code and BoltzTraP2 26.3.1", "known_error": "Its classing of a given order agreed with a second analysis for all 137 antiferromagnets in our tests, and r²SCAN overstated the largest splitting by 40% in the one metal that we set against photoemission (Yang et al., arXiv:2405.12575)."}, "notes": ["These values belong to the calculated collinear order, which may well not be the real one, and another order would have others.", "In the calculated order, spins are opposed in all of the Mn–Mn pairs at 3.49 Å and in none at 4.47 Å. The real crystal's pattern can be another.", "The remaining notes are on the crystal's structure and ground state.", "r²SCAN+U can choose the wrong magnetic order, or give one to a crystal that really has none."], "caution": "Some of these results are doubtful; see the notes after them.", "structure": {"cell": {"a": 5.374, "b": 4.471, "c": 5.371, "beta": 111.8}, "sites": [["Mn", "2a", 0, 0, 0], ["Ir", "2d", 0.5, 0, 0.5], ["O", "4e", 0.1443, 0.2026, 0.3351], ["O", "4e", 0.3411, 0.6881, 0.6407]], "relaxed_in": "r²SCAN+U (U = 1.7 eV on Mn)", "starting_structure": "a calculated one from the Alexandria database"}, "values": {"is_altermagnet": true, "largest_spin_moment_within_a_sphere_μB": 2.64, "wave_type": "d", "mean_splitting_in_the_top_1_eV_of_filled_states_eV": 0.145, "mean_splitting_in_the_bottom_1_eV_of_empty_states_eV": 0.1, "largest_splitting_in_those_filled_states_eV": 0.772, "largest_spin_polarisation_of_a_current_percent": 71, "is_clearly_below_other_sorts_of_order": false, "best_other_order_less_best_altermagnet_meV_per_magnetic_atom": 2.3}, "ground_state": {"method": "r²SCAN+U", "program": "dft", "energy_above_hull_meV_per_atom": 13, "magnetic_order": "antiferromagnetic"}, "notes_on_the_results": {"notes": ["It is an altermagnet, of d-wave type. No translation or inversion takes one spin's atoms to the other's, but a twofold screw rotation does. So the two spins' bands are split, with a sign that changes across two surfaces through Γ. Of the orders that were searched, the best that isn't an altermagnet lies within 4 meV per Mn of it, which is too close to rank. An order that alternates from cell to cell is no altermagnet. For each of the 7 distinct ways to double the cell, the one that is most like this order was also run, with no atom moved from this order's own relaxed structure. The lowest of those, which alternates across the (001) planes, lies within 4 meV per Mn of it, which is too close to rank. The energy that is given for the best other order counts the lowest of the doubled cells too.", "The splittings leave out spin–orbit coupling, and are between each band and the same band of the other spin at its k-point. A mean splitting is over a mesh of 1,009 k-points that is skewed to keep off the planes where symmetry allows no splitting. The largest splitting found in the top 1 eV of the filled states is 0.77 eV, between −0.89 and −0.12 eV from the Fermi level, at a point near k = (0.08, 0.25, −0.25). Bands are paired in order of energy, which understates a splitting where they cross. By BoltzTraP2, at 300 K and with one relaxation time for both spins, a current is polarised by up to 71%, one way roughly along [1 3 −2] and the other way roughly along [1 −3 −2]. Here k is in the reciprocal axes of the conventional cell.", "The remaining notes are on the crystal's structure and ground state.", "Against the structure on which the magnetic orders were first compared, the lowest one's relaxation strains the crystal by up to 1.3% and shifts atoms by up to 0.06 Å.", "The crystal comes out as a metal with its U, which suits insulators: a U favours moments, and an order of charges or orbitals that would open a gap can be missed.", "Spin–orbit coupling takes the ground state's density of states at the Fermi level from 0.08 to 0.15 per eV per atom."]}, "run_times": {"this_property": ["r²SCAN+U single point with band energies (12 atoms, 720 k-points, bands at 504 k-points, spin-polarised): 64 s on 16 vCPUs (Intel Xeon).", "BoltzTraP2, band interpolation and Boltzmann transport for one spin (12 atoms, 5 bands, 868 irreducible k-points): 8 s on 16 vCPUs (AMD EPYC).", "r²SCAN+U single point, 8 runs (spin-polarised): from 13 s (12 atoms, 384 k-points) to 88 s (24 atoms, 192 k-points) on 16 vCPUs, summing to 4.8 min.", "Together these used 97 vCPU-minutes."]}}